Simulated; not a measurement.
{"compound": "Ni(hfac)2(thf)2", "formula": "C18H18F12NiO6", "g_per_mol": 617.0, "ligands_with_charges_guessed_from_their_bond_lengths": {"hfac": "FC(F)(F)C(=O)C=C([O-])C(F)(F)F, bound by 2 O", "thf": "C1CCOC1, bound by 1 O"}, "crystal": "The start is a measured structure (Cervantes-Lee and Porter, 1991, doi:10.1107/S0108270190011581; COD 2000324). As it's used here, it's in P4_2/mnm and is made of molecules, with 2 C18H18F12NiO6 in a primitive cell.", "method": "Plane-wave PAW DFT in VASP 6.6.1, at 520 eV, without spin–orbit coupling. rev-vdW-DF2 relaxed the crystal, with its cell and in its starting symmetry unless a mode at Γ proved clearly unstable, and the free molecule. r²SCAN-D4, r²SCAN+rVV10 and, in all but the dearest crystals, PBE0-D4 are single points on those structures. The compound is taken to stay this crystal and to evaporate whole: melting, other crystal forms, the loss of a ligand and decomposition weren't calculated, so a value doesn't show that it can be sublimed. Each molecule is in a cube that keeps it over 9 Å from its images, with a dipole correction. The crystal's k-mesh is 2×2×1 for its energies, in a primitive cell of 8.5×8.5×15.6 Å, and repeats over at least 10.5 Å for its relaxation. PBE0's exact exchange is cut off at 7 Å in both phases. No larger or smaller molecule was tried in the vapour. Its vibrations weren't calculated, so it has no vapour pressure, and the crystal's stability is untested.", "known_errors": ["In a check against measurements, rev-vdW-DF2 met our marks for enthalpies and temperatures, but missed our mark for changes between like compounds. They're mostly halides, carbonyls, cyclopentadienyls and β-diketonates, with no amide or alkoxide. Some vibrations, single points and gases' shapes were redone after its first scores.", "On 69 measured crystals the enthalpy's mean error was 13% in rev-vdW-DF2, 13% in r²SCAN-D4, 19% in r²SCAN+rVV10 and 11% in PBE0-D4, with biases of +8%, +3%, +17% and +3%. Part of that is the measurements', as two of one compound differ by 13% on average, in the 39 that have several. In rev-vdW-DF2 the change between 92 like pairs was off by 14 kJ/mol (81% of its mean size), with the right sign in 40 of the 53 changes of 10 kJ/mol or more.", "On 29, the kelvins at which a measured pressure is reached were off by 8%, 12%, 8% and 12%, in that order of methods, and the pressures by a mean 1.0, 1.6, 1.0 and 1.7 powers of ten. For the 16 metal-organics, hypothetical packings included, log10 of the calculated pressure over the measured one averaged +1.2, +1.9, +0.1 and +2.4, and 9 M(acac)3's entropies of sublimation were 12 to 20% too high, which r²SCAN+rVV10's high enthalpies offset.", "Hypothetical packings were off by 24% in 25 enthalpies and 15% in 6 temperatures, in rev-vdW-DF2. The worst temperature, ZrBr4's, was off by -44%.", "A second DFT program, our DFT code, repeated 44 early crystals' static energies on the same structures. It differed by a mean 1.5% in r²SCAN+rVV10, but was always lower in rev-vdW-DF2: by 4 to 7% for compounds with carbon, and by up to 18% for halides.", "In small crystals, 680 eV (six tested) or finer grids (five) moved the static energies by 0.6% at most. Another 3 Å on the least vacuum and the mesh's least repeat (eleven) moved them by up to 0.3%, or 2% in SbI3. A larger cell for the vibrations moved six crystals' entropies by up to 1.6%, and their lowest optical modes by up to 7%, but in 39 whose first cell had forces of over 0.04 eV/Å it moved the entropy by up to 6%, and in 17 of those a low mode by 10 to 58%. ", "For a random 30 early molecules of over 35 atoms, a longer search of the gas's shapes, from another seed, gained at most 0.6 kJ/mol (0.3% of the static energy). "], "spin": {"net_unpaired_electrons": "2", "about": "The lowest that was found in r²SCAN, for the molecule in its starting shape. It's held in both phases, with the crystal's molecules parallel.", "others_in_kJ_per_mol_above_it": {"0": 178}}, "sublimation": [{"change": "Ni(hfac)2(thf)2, crystal → Ni(hfac)2(thf)2, gas", "static_energy_kJ_per_mol": {"rev-vdW-DF2": 111.7, "r²SCAN-D4": 108.1, "r²SCAN+rVV10": 137.3, "PBE0-D4": 92.5, "range": "44.8 kJ/mol, 40% of their mean size"}, "enthalpy_at_298_K_kJ_per_mol_guessed_as_2RT_less": {"rev-vdW-DF2": 106.7, "r²SCAN-D4": 103.2, "r²SCAN+rVV10": 132.3, "PBE0-D4": 87.5, "range": "44.8 kJ/mol, 42% of their mean size"}}], "parts_of_the_first_static_energy_kJ_per_mol": {"parting_the_rigid_molecules_in_rev-vdW-DF2": 153.5, "their_relaxing_in_the_gas_in_rev-vdW-DF2": -41.8, "the_D4_term_of_r²SCAN-D4": 80.1, "the_D4_term_of_PBE0-D4": 126.2}, "in_rev-vdW-DF2": {"mean_bonds_Å": {"measured": {"Ni–O": 2.021}, "relaxed_crystal": {"Ni–O": 2.021}, "gas": {"Ni–O": 2.032}}, "crystal": {"density_g_per_cm3": 1.8, "short_contacts_between_molecules_Å": {"C···C": 3.42, "F···C": 3.17, "H···H": 2.39}, "space_group": "P4_2/mnm", "hall_symbol": "-P 4n 2n", "cell_Å_and_degrees": [8.542, 8.542, 15.601, 90.0, 90.0, 90.0], "fractional_sites": "Ni 0.0000 0.0000 0.5000; F 0.8053 0.1947 0.1929; F 0.6374 0.1805 0.2992; O 0.8801 0.1199 0.4116; O 0.1708 0.1708 0.5000; C 0.0000 0.0000 0.2883; C 0.8984 0.1016 0.3317; C 0.7904 0.2096 0.2794; C 0.3375 0.1368 0.5000; C 0.4228 0.2944 0.5000; H 0.0000 0.0000 0.2186; H 0.3628 0.0661 0.4426; H 0.4984 0.3040 0.4433"}, "gas": {"Ni(hfac)2(thf)2": {"search": "The learned potential OrbMol-v2 relaxed 24 shaken starts, with any groups turned, and no other isomer tried. DFT relaxed the shape that it has in the crystal's start, and the potential's lowest. The second ended lower, by 5.5 kJ/mol.", "ligand_atoms_at_bonding_distance": "Ni has 6 O", "dipole_D_in_r²SCAN": 0.74, "structure_Å": "Ni 0.076 0.028 0.001; F -1.021 -4.128 -2.000; F -2.539 -3.749 -0.455; F -3.026 -3.443 -2.575; F -3.400 0.960 -3.917; F -3.027 2.485 -2.379; F -1.532 2.114 -3.948; F 3.412 -0.916 4.037; F 1.548 -2.076 3.961; F 3.129 -2.436 2.477; F 3.200 3.465 2.584; F 2.636 3.838 0.495; F 1.168 4.147 2.102; O -0.607 -1.737 -0.649; O -0.834 1.007 -1.489; O 0.969 -0.962 1.487; O 0.780 1.785 0.635; O -1.719 0.185 1.063; O 1.899 -0.152 -1.039; C -2.140 -0.854 -2.278; C 2.250 0.896 2.319; C -1.541 -1.853 -1.498; C -1.734 0.487 -2.213; C 1.839 -0.441 2.248; C 1.688 1.896 1.512; C -2.043 -3.302 -1.643; C -2.436 1.511 -3.126; C 2.495 -1.467 3.193; C 2.187 3.344 1.681; C -2.186 1.479 1.564; C -2.149 -0.887 1.971; C 2.328 -1.468 -1.489; C 2.156 0.739 -2.162; C -3.251 1.128 2.592; C -2.690 -0.166 3.197; C 1.901 -1.551 -2.959; C 1.783 -0.069 -3.410; H -2.938 -1.129 -2.961; H 3.024 1.170 3.030; H -2.544 2.055 0.699; H -1.333 2.010 2.019; H -1.283 -1.534 2.162; H -2.930 -1.465 1.449; H 1.860 -2.207 -0.828; H 3.427 -1.511 -1.378; H 3.232 0.990 -2.142; H 1.561 1.645 -2.002; H -4.217 0.935 2.098; H -3.393 1.929 3.330; H -1.873 0.062 3.901; H -3.446 -0.763 3.728; H 0.936 -2.067 -3.052; H 2.637 -2.112 -3.553; H 2.451 0.168 -4.249; H 0.756 0.162 -3.726"}}}, "run_times": ["r²SCAN single point on a molecule, to choose its spin, in VASP, 2 runs (55 atoms): 140 to 284 s each on 16 vCPUs (AMD EPYC, Intel Xeon).", "rev-vdW-DF2 relaxation of a crystal and its cell in VASP (110 atoms): 2,375 s on 16 vCPUs (AMD EPYC).", "single points on a crystal, up to r²SCAN+rVV10, in VASP (110 atoms): 627 s on 16 vCPUs (AMD EPYC).", "single points on a crystal, up to PBE0, in VASP (110 atoms): 3,209 s on 32 vCPUs (Intel Xeon).", "rev-vdW-DF2 single point on a molecule in its crystal's shape, in VASP (55 atoms): 1,514 s on 16 vCPUs (AMD EPYC).", "a search of a molecule's shapes, with the learned potential OrbMol-v2 (55 atoms): 163 s on 8 vCPUs (AMD EPYC).", "rev-vdW-DF2 relaxation of a molecule in VASP, 2 runs (55 atoms): 5,093 to 7,103 s each on 16 vCPUs (AMD EPYC, Intel Xeon).", "single points on a molecule, up to r²SCAN+rVV10, in VASP (55 atoms): 2,135 s on 16 vCPUs (AMD EPYC).", "single points on a molecule, up to PBE0, in VASP (55 atoms): 3,059 s on 16 vCPUs (AMD EPYC)."]}